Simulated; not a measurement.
{"formula": "Fe2WSi", "space_group": "P4/mmm", "property": "Bader charges", "method": {"name": "r²SCAN, with Bader's analysis of the density", "program": "our DFT code", "known_error": "In our tests on over 100 crystals, our DFT code's and VASP's mean charges of an element differed by 0.01 e in the median, and by about 0.3 e at most, in perchlorates, where our DFT code's match a calculation with all the electrons."}, "notes": ["A Bader charge is not an oxidation state: in a salt it's usually smaller, and in an alloy it also counts how the atoms share the space.", "Our own script averages the atoms' charges, and gives any maximum of the density on a bond between two like atoms of a non-metal or metalloid to those atoms.", "Electrons between the atoms, as in an electride, count as an atom's unless the density has a maximum there.", "The values leave out spin–orbit coupling.", "The remaining notes are on the crystal's structure and ground state.", "r²SCAN puts the magnetic metals Cr, Fe and Co too low in energy beside many of their compounds, so one that has been made can seem unstable, most of all where that element is among its competing phases.", "r²SCAN can give a metal moments that are too large, or that the real one lacks, and can choose the wrong order."], "values": {"mean_charges_e": {"Fe": -0.13, "W": 0.31, "Si": -0.06}, "mean_basin_volumes_Å3": {"Fe": 11.0, "W": 15.0, "Si": 12.4}}, "structure": {"cell": {"a": 2.904, "c": 5.847}, "sites": [["Fe", "2g", 0, 0, 0.2719], ["W", "1c", 0.5, 0.5, 0], ["Si", "1d", 0.5, 0.5, 0.5]], "relaxed_in": "r²SCAN", "starting_structure": "a calculated one from the Alexandria database"}, "ground_state": {"method": "r²SCAN", "program": "our DFT code", "energy_above_hull_meV_per_atom": 163, "magnetic_order": "antiferromagnetic"}, "run_times": {"this_property": ["Our DFT code, r²SCAN single point with Bader charges (8 atoms, 864 k-points, spin-polarised): 36 s on 4 vCPUs (AMD EPYC)."]}}